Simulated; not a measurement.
{"formula": "Y6SnTe3S2", "space_group": "C2/m", "property": "optical response and colour of a metal", "method": {"name": "r²SCAN+rVV10", "program": "dft", "known_error": "In our tests on 21 metals, its reflectance near 633 nm missed the measured one by 4 percentage points in the median, but by 19 to 28 in copper, TiN and AuAl₂, and in an earlier test by 38 in VN."}, "notes": ["The spectrum is that of independent particles, without local fields or spin–orbit coupling. The free electrons' damping isn't calculated, but taken as 0.1 eV. The transitions between bands are smeared by 0.1 eV, and their lifetimes, which would smooth peaks and dips, are left out.", "A reflectance is a flat surface's at normal incidence, and the colour is that of its mirror reflection in daylight. They and ε are means over polarisations. The film is free-standing and has that mean ε, and the sunlight is AM1.5G. The sphere is far smaller than the wavelength, and a value for a range is a mean over photon energy.", "The lowest plasmon is taken as the first energy at which ε₁ rises through zero with an ε₂ under 2, or under 5 if that zero is sharp. The strongest peak of energy loss can lie far higher. Over 8 eV ε₁ often grazes zero, so the plasmon can be many eV wide, and another zero could have counted. Its energy hasn't been tested against measurement."], "structure": {"cell": {"a": 7.215, "b": 12.472, "c": 7.442, "beta": 108.81}, "sites": [["Y", "4i", 0.2784, 0, 0.7866], ["Y", "8j", 0.2469, 0.1744, 0.2184], ["Sn", "2a", 0, 0, 0], ["Te", "2d", 0, 0.5, 0.5], ["Te", "4h", 0, 0.1614, 0.5], ["S", "4g", 0, 0.3322, 0]], "relaxed_in": "r²SCAN+rVV10", "starting_structure": "a calculated one from the Alexandria database"}, "values": {"unscreened_plasma_energy_of_free_electrons_eV": 3.42, "least_unscreened_plasma_energy_over_polarisations_eV": 2.48, "polarisation_of_plasmon_and_onset": "in the direction in which the crystal conducts best", "lowest_plasmon_eV": 16.13, "interband_onset_eV": null, "reflectance_percent": {"450 nm": 31, "550 nm": 33, "633 nm": 33, "650 nm": 33}, "permittivity_at_633_nm": {"ε1": 2.8, "ε2": 8.2}, "interband_ε2": {"0.5 eV": 22, "0.75 eV": 13, "1 eV": 7.3, "1.25 eV": 11, "1.5 eV": 11, "2 eV": 8.0, "3 eV": 6.9, "5 eV": 7.8}, "colour_CIELAB": {"L*": 64, "a*": -1, "b*": 2, "C*": 2}, "sunlight_absorbed_by_an_opaque_piece_percent": 57, "daylight_through_a_10_nm_film_percent": 47, "width_of_hyperbolic_range_eV": 0.45, "absorption_of_a_small_sphere_in_water_um2_per_um3": {"400 to 700 nm": 19, "700 to 1350 nm": 12}, "mean_interband_ε2_from_800_to_2500_nm": 11}, "ground_state": {"method": "r²SCAN+rVV10", "program": "dft", "energy_above_hull_meV_per_atom": 47, "magnetic_order": "none"}, "notes_on_the_results": {"notes": ["The free electrons' plasma energy is 3.42 eV (3.8 along b, 3.8 at 3° from a and 2.5 nearly perpendicular to the ab plane). The plasmon is given for light polarised in the direction in which the crystal conducts best. That polarisation's ε₁ first rises through zero at 1.55 eV, but with an ε₂ of 5.5 that is too damped to count as a plasmon. The lowest zero that is sharp, or has little loss, is the plasmon at 16.13 eV.", "Up to 8 eV, the mean ε₂ of the transitions between bands has local peaks of 13 at 1.4 eV and 8.0 at 4.4 eV. For light polarised in the direction in which the crystal conducts best, the ε₂ of the transitions between bands is already over 1 at 0.3 eV, the lowest energy that is looked at, so no onset is given. A clear window, in which it stays under 1 just above the plasmon, is looked for only where the plasmon lies under 5 eV.", "At 633 nm, by axis, ε is 2.3 + 12i perpendicular to the ab plane, 3.0 + 6.2i along a and 3.1 + 6.4i along b. Depending on the polarisation, the reflectance runs from 28 to 42%, a contrast of 14 points.", "Between 0.5 and 5 eV, a small sphere of it in water absorbs with its most prominent peak at 3.44 eV, where its cross-section for each volume is 27 μm² per μm³ and ε is 2.9 + 6.0i for the polarisation that absorbs most. By 5 eV that cross-section has risen further, to 42. The sphere's plasmon needs ε₁ near −3.5 and a small ε₂.", "From 0.77 eV to 1.22 eV the crystal is hyperbolic: ε₁ is negative for one polarisation and positive for another, and in both larger in size than ε₂. The loss matters least at 1.00 eV, where ε is −15 + 9.5i along b and 16 + 5.3i perpendicular to the ab plane. Its lower end is set by the positive ε₁, and just beyond it ε is 4.4 + 4.7i perpendicular to the ab plane. Its upper end is set by the negative ε₁, and just beyond it ε is −5.9 + 6.0i along b."]}, "run_times": {"this_property": ["r²SCAN+rVV10 single point with independent-particle optics (12 atoms, 192 k-points, 188 bands, k·p interpolation between the k-points): 88 s on 16 vCPUs (AMD EPYC)."]}}